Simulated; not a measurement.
{"formula": "Ag5SbS4", "space_group": "Cmc2_1", "property": "point defect", "of": {"defect": "S vacancy", "site": ["S", "4a", 0, 0.0254, 0.6522]}, "method": {"name": "r²SCAN supercell at one k-point, searched from several starting structures in PBEsol, corrected for its size, and set against HSE06's band edges", "program": "VASP 6.6.1, with our DFT code for the band edges and the permittivity, and pydefect 0.10.1 for the correction", "known_error": "Seven anion vacancies' levels were 0.6 eV from measured ones on average; formation energies were 0.5 eV off for Schottky and Frenkel pairs, nearly all in halides, and a like calculation of neutral oxygen vacancies was 0.8 eV off."}, "notes": ["Charges from +2 to 0 were calculated, in a supercell of 60 atoms whose images lie 11.5 Å apart. There, at one mean-value k-point, away from Γ, VASP relaxed eight defect structures with PBEsol, and then, with r²SCAN, the best at each charge that the defect held. A relaxation stops, often at its first step in the second functional, once it is predicted to gain under 4 meV more in the first or 8 meV in the second, and that gain is counted. One that runs out of steps may have up to 50 meV left. The size correction (after Kumagai and Oba) uses a static permittivity taken as 15.2 to 19.0 by axis. In our DFT code's perturbation theory with r²SCAN a polar vibration is too near zero in frequency to fix the permittivity, and that vibration is taken as real and very soft.", "The remaining notes are on the crystal's structure and ground state.", "r²SCAN puts Cu's and Ag's filled d levels too high, so such a compound's gap is typically 0.6 to 1.1 eV too narrow, and can close."], "caution": "Some of these results are doubtful; see the notes after them.", "structure": {"cell": {"a": 7.79, "b": 12.387, "c": 8.811}, "sites": [["Ag", "4a", 0, 0.1426, 0], ["Ag", "8b", 0.1927, 0.0592, 0.3485], ["Ag", "8b", 0.1845, 0.3776, 0.161], ["Sb", "4a", 0, 0.3267, 0.5645], ["S", "4a", 0, 0.0254, 0.6522], ["S", "4a", 0, 0.4843, 0.9713], ["S", "8b", 0.2318, 0.2659, 0.3974]], "relaxed_in": "r²SCAN", "starting_structure": "a measured one from the Crystallography Open Database"}, "values": {"host_band_gap_eV": 1.56, "stable_charges": [2, 0], "further_charges_may_be_stable": true, "transition_levels": [{"charges": "+2/0", "above_valence_band_eV": 0.34, "below_conduction_band_eV": 1.22}], "formation_energy_with_fermi_level_at_valence_band_top_eV": {"+2": 0.24, "0": 0.93}, "formation_energy_with_fermi_level_in_mid_gap_eV": 0.93, "growth_for_these_energies": {"favours_the_defect": "most", "chemical_potentials_from_elements_at_0_K_eV": {"S": -0.38}, "in_equilibrium_with": ["the phases into which the crystal would decompose, in its place", "elemental Ag", "solid Ag₂S from the Materials Project"]}, "opposite_growth": {"chemical_potentials_from_elements_at_0_K_eV": {"S": -0.04}, "in_equilibrium_with": ["the phases into which the crystal would decompose, in its place", "solid Ag₂S from the Materials Project", "solid AgS₂ (structure by analogy)"], "adds_to_formation_energy_eV": 0.34}}, "ground_state": {"method": "r²SCAN", "program": "our DFT code", "energy_above_hull_meV_per_atom": 8, "magnetic_order": "none"}, "notes_on_the_results": {"notes": ["From another starting structure this defect rearranged the whole cell, so a lower form exists, its energies are upper limits, and its levels may be wrong.", "Aligned by the mean electrostatic potential, HSE06's valence-band top lies 0.45 eV below r²SCAN's, and its conduction-band bottom 0.11 eV above r²SCAN's, whose gap is 1.00 eV with the supercell's settings. These values leave out spin–orbit coupling, which narrows the ground state's gap by 0.03 eV. Unless it is said below, a deep level stays put while those edges move, so its depth changes by that edge's shift.", "The level (+2/0) takes more than one electron at once (negative U), and there the charge +1 lies 0.51 eV higher.", "At a charge of +2, its 5 nearest Ag (at first 2.48 to 2.74 Å away) move by 0.1 to 0.4 Å outwards. At a charge of 0, one Ag atom nearby moves 1.1 Å towards the site, and then has 3 S at 2.56 to 2.60 Å and 4 Ag at 2.77 to 2.83 Å, while 2 other Ag atoms move 0.7 to 1.0 Å towards the site.", "These energies put the crystal 8 meV per atom above its competing phases of other formulas, which is within the functional's error, so it is taken as level with them, which narrows the chemical potentials' range or fixes them.", "At a charge of 0 at least one starting structure didn't settle, or rearranged the whole cell, and is left out. It didn't settle on every site, so a lower one may have been missed. No run was made at a negative charge, since the search stops where PBEsol shows no level of the defect's own for more electrons, so such a state isn't ruled out.", "These numbers aren't settled, and are only for information. With the Fermi level at the valence-band top, the formation energy came out at 1.09 eV at a charge of +1.", "The level (+2/0) lies inside r²SCAN's own valence band, and would leave the gap if it moved with that edge to HSE06's. Only the nearest neighbours are listed, so longer bonds may be left out."]}, "run_times": {"this_property": ["Our DFT code, r²SCAN single point (20 atoms, 36 k-points): 21 s on 4 vCPUs (AMD EPYC).", "Our DFT code, HSE06 single point with band energies (20 atoms, 45 k-points, bands at 1 k-point): 5.5 min on 16 vCPUs (AMD EPYC).", "Our DFT code, r²SCAN single point with band energies (20 atoms, 48 k-points, bands at 4 k-points): 32 s on 4 vCPUs (AMD EPYC).", "Our DFT code, r²SCAN DFPT Γ-point phonons, permittivity and Born charges with their ground state (20 atoms, 60 k-points, further k-points of its own for the field's response): 5.0 min on 16 vCPUs (AMD EPYC).", "Our DFT code, r²SCAN DFPT Γ-point phonons with their ground state (20 atoms, 240 k-points): 7.7 min on 16 vCPUs (AMD EPYC).", "pydefect, finite-size charge corrections, 8 runs: 2 to 3 s each on 4 vCPUs (AMD EPYC), summing to 20 s.", "Its runs, timed or not, include those on the perfect crystal, and any on an element, but not those behind its hull of competing phases."]}}